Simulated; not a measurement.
{"material": "I4/mcm Zr₂Ni(110) on P6₃/mmc Tc(10-10)", "family": "joints between two conductors", "design": {"substrate": "Tc", "film": "Zr2Ni", "fit": 1}, "method": "One abrupt interface between two stoichiometric slabs in vacuum, at 0 K, with the film strained to the substrate. Indices are on the axes of each space group's standard setting. Each crystal was relaxed beforehand in r²SCAN+rVV10 in VASP. The learned potential PET-MAD ranked its faces and endings, and with D3 chose the arrangement, and but for magnetic metals and some other magnets set the film's thinning and inner displacements and each slab's far face, which DFT holds as they are. r²SCAN+rVV10 in our DFT code (PAW, 480 eV, dipole correction) relaxed up to 6 Å on each side of the interface, and the same atoms of each slab alone, for up to three pairs of endings. The values are those of the pair with the highest work of separation less the cost of its two cuts, which is the potential's less what the bare slabs gain in DFT.", "check_against_measurements": {"summary": "The works were compared with published values for 30 pairs. The 6 pairs of solid elements, whose values rest on estimated surface energies, were 0.27 J/m² off (root mean square), but the 24 of a metal on a carbide, nitride or boride, mostly measured as liquid drops and then raised by 28% (the median by which the solid metals' calculated surface energies exceed their liquids' measured surface tensions), were 1.3 J/m² too high on average, and their differences hardly beat predicting none (1.15 against 1.26 J/m²). The work functions of 41 faces, nearly all of elements, were 0.31 eV off, and 0.11 eV too low on average. Works between other compounds, and the distance, are unchecked. About a fifth of the library was added after this comparison: most of its magnets, ordered alloys and semimetals, every crystal of over 24 atoms, and those with Pr, Nd or a noble gas.", "properties": {"work of separation": {"bar": "missed, with an error in a change of 1.18 J/m², against a bar of 0.45 and 1.44 for predicting no change", "least_change_taken_as_resolved": "1.45 J/m²"}, "contact potential": {"bar": "missed, with an error in a change of 0.41 eV, against a bar of 0.30 and 0.82 for predicting no change", "least_change_taken_as_resolved": "0.45 eV"}}}, "warnings": ["Nothing tests how far the two crystals would react in time, or whether this interface could be grown. Other faces, endings or oxygen contents can give very different values."], "substrate": {"formula": "Tc", "space_group": "P6_3/mmc", "lattice_lengths_A": [2.733, 2.733, 4.377], "face": "(10-10)", "cells_in_the_ending": 1, "outer_planes_before_relaxing": "Tc, Tc at 0.8 Å, Tc at 2.4 Å", "bare_work_function_eV": 4.57}, "film": {"formula": "Zr2Ni", "space_group": "I4/mcm", "lattice_lengths_A": [6.451, 6.451, 5.235], "face": "(110)", "cells_in_the_ending": 1, "outer_planes_before_relaxing": "Zr₂, Zr at 1.5 Å, Ni₂ at 2.3 Å", "on_the_relaxed_bare_face": "each element's outermost atom lies at a depth of 0.0 Å for Zr and 2.1 Å for Ni", "note": "The lattice lengths are the unstrained crystal's, and the bare levels the strained film's.", "bare_work_function_eV": 3.49}, "fit": "1 cell of Zr₂Ni(110) on 2 of Tc(10-10), with [1-11] along [1-21-3], in 23.9 Å² and 38 atoms; the film is strained by +4.0% and −3.6% in the plane and −0.1% along its normal", "values": {"work_of_separation_J_per_m2": 5.07, "shortest_distance_across_A": 2.7, "contact_potential_eV": -1.08}, "standard_errors": {}, "definitions": {"work_of_separation_J_per_m2": "The energy to part the interface into two relaxed slabs, with the film still strained.", "shortest_distance_across_A": "The shortest distance between an atom of the substrate and one of the film.", "contact_potential_eV": "The film's work function less the substrate's, on the bare faces that join."}, "search": ["the learned potential PET-MAD, with D3's dispersion, relaxed 32 placings of 2 pairs of endings, and has a work of separation of 5.41 J/m² for this one", "Tc ends, before relaxing and in one cell of its face, in Tc, Tc at 0.8 Å, Tc at 2.4 Å", "Zr₂Ni ends, before relaxing and in one cell of its face, in Zr₂, Zr at 1.5 Å, Ni₂ at 2.3 Å"], "other_endings": ["in the same DFT with Zr₂Ni ending in Zr, Ni₂ at 0.8 Å, Zr at 1.6 Å, which ranks 0.21 J/m² behind: contact potential −0.98 eV and work of separation 4.85 J/m², with a bare work function of 3.60 eV for Zr₂Ni and Ni–Tc nearest across (its joined cell's furthest atom, of Ni, moved 0.43 Å)"], "bonding": "shortest distance across 2.70 Å (Zr–Tc, the film's atom first); contacts within 1.17 times their covalent radii and 0.7 Å of both atoms' shortest: Zr–Tc 33.4 per nm² at 2.70–3.14 Å", "structure": {"cell_A": [[2.733, 4.376, 0.0], [-2.733, 4.376, 0.0], [0.0, 0.0, 38.4]], "symbols": "Tc Tc Tc Tc Tc Tc Tc Tc Tc Tc Tc Tc Tc Tc Tc Tc Tc Tc Tc Tc Zr Ni Ni Zr Zr Zr Zr Ni Ni Zr Zr Zr Zr Ni Ni Zr Zr Zr", "substrate_atoms": 20, "positions_from_the_learned_potential_A": [[-0.0, 7.66, 7.25], [-1.36, 5.47, 7.92], [1.37, 3.28, 9.47], [-0.0, 1.09, 10.26], [-0.0, 7.66, 11.88], [-1.36, 5.47, 12.66], [1.37, 3.28, 14.24], [0.0, 1.1, 14.96], [0.01, 7.74, 16.53], [-1.45, 5.48, 17.51], [-0.0, 3.28, 7.25], [1.37, 5.47, 7.92], [-1.37, 3.28, 9.47], [-0.0, 5.47, 10.26], [-0.0, 3.28, 11.88], [1.36, 5.47, 12.66], [-1.37, 3.28, 14.24], [0.0, 5.47, 15.15], [0.01, 3.21, 16.53], [1.45, 5.47, 17.51], [-1.37, 3.3, 31.15], [1.36, 3.3, 30.51], [-0.01, 5.49, 30.49], [-0.01, 1.1, 29.67], [-0.03, 3.99, 28.26], [0.02, 6.98, 28.26], [-0.0, 1.11, 26.73], [-0.0, 5.48, 25.94], [1.37, 3.29, 25.94], [-1.37, 3.29, 25.16], [-1.39, 6.18, 23.66], [1.39, 4.78, 23.66], [-1.38, 3.29, 22.16], [1.35, 3.28, 21.41], [-0.01, 5.48, 21.4], [-0.02, 1.1, 20.35], [-0.03, 3.89, 19.18], [-0.0, 7.05, 19.18]], "relaxed_positions_A": [[-0.0, 7.66, 7.25], [-1.36, 5.47, 7.92], [1.37, 3.28, 9.47], [-0.0, 1.09, 10.26], [0.0, 7.66, 11.88], [-1.36, 5.47, 12.65], [1.37, 3.28, 14.23], [-0.0, 1.1, 14.93], [-0.0, 7.71, 16.52], [-1.45, 5.45, 17.46], [-0.0, 3.28, 7.25], [1.37, 5.47, 7.92], [-1.37, 3.28, 9.47], [-0.0, 5.47, 10.26], [0.0, 3.28, 11.88], [1.36, 5.47, 12.65], [-1.37, 3.28, 14.23], [0.0, 5.47, 15.16], [0.02, 3.23, 16.52], [1.44, 5.49, 17.46], [-1.38, 3.3, 31.09], [1.36, 3.29, 30.45], [-0.01, 5.48, 30.43], [-0.02, 1.1, 29.61], [-0.04, 3.99, 28.19], [0.01, 6.98, 28.2], [-0.01, 1.1, 26.66], [-0.01, 5.48, 25.88], [1.36, 3.29, 25.88], [-1.38, 3.29, 25.09], [-1.4, 6.17, 23.6], [1.38, 4.78, 23.6], [-1.38, 3.29, 22.1], [1.36, 3.28, 21.37], [-0.01, 5.47, 21.36], [-0.01, 1.09, 20.32], [-0.03, 3.91, 19.16], [0.01, 7.03, 19.16]], "largest_force_eV_per_A": 0.051}, "run_times": ["structure search with the learned potential PET-MAD and D3 (38 atoms): 79 s on 16 vCPUs (Intel Xeon).", "r²SCAN+rVV10 relaxation of a slab in our DFT code, 5 runs (18 to 38 atoms): 22 to 81 s each on 16 vCPUs (AMD EPYC, Intel Xeon).", "r²SCAN+rVV10 single point of a slab in our DFT code, 5 runs (18 to 38 atoms): 20 to 116 s each on 16 vCPUs (AMD EPYC, Intel Xeon)."]}